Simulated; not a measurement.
{"material": "amorphous Si₄₄Ge₁₉Te₃₇", "nominal_atomic_percent": {"Ge": 19.0, "Si": 44.0, "Te": 37.0}, "how_its_cells_were_made": "A learned potential (a NEP) cooled 6 melts of about 100 atoms (starting temperature 1200 K) at 0.7 K/ps, under 0.3 GPa, and another, PET-MAD, annealed them. VASP, in r²SCAN+rVV10 without spin, then relaxed each glass's atoms and volume at 0 K. The melts were cooled under a load, which was chosen to bring six trial glasses near their measured densities. So fast a quench leaves more disorder than a real glass has, and the composition may really crystallise or unmix.", "cell": "Number 3 of 6. One cell's values scatter about the glass's.", "atoms_in_the_cell": {"Ge": 19, "Si": 44, "Te": 37}, "structure": {"method": "A learned potential's quench, last relaxed in r²SCAN+rVV10 by our DFT code.", "cubic_cell_side_angstrom": 14.23, "positions_angstrom": {"Ge": [[11.63, 7.94, 1.97], [12.67, 5.09, 11.01], [7.76, 8.89, 9.21], [9.67, 12.96, 2.15], [10.67, 7.85, 12.11], [1.13, 5.27, 7.63], [4.77, 5.21, 3.39], [13.95, 3.98, 5.97], [7.86, 1.69, 0.85], [11.94, 12.52, 13.88], [13.15, 9.79, 1.8], [6.15, 6.88, 8.49], [2.43, 1.42, 5.12], [4.66, 5.32, 10.07], [6.93, 10.47, 10.95], [2.88, 3.85, 8.84], [9.32, 1.02, 6.05], [13.51, 5.63, 4.2], [12.06, 12.0, 2.06]], "Si": [[7.35, 9.07, 12.86], [13.99, 9.86, 5.65], [0.5, 9.25, 3.53], [4.04, 1.87, 1.85], [9.29, 5.95, 12.28], [8.82, 13.33, 12.42], [11.83, 5.92, 0.68], [9.49, 12.29, 8.97], [7.67, 12.74, 10.43], [11.63, 7.09, 4.19], [9.96, 5.54, 6.87], [2.28, 10.54, 2.88], [4.49, 10.53, 3.56], [4.37, 3.19, 14.14], [2.32, 0.76, 11.21], [12.61, 6.66, 12.84], [1.88, 3.04, 10.93], [1.64, 12.76, 3.25], [1.01, 13.82, 12.86], [10.25, 11.48, 12.56], [11.11, 7.14, 8.27], [5.04, 0.38, 7.7], [9.56, 9.45, 13.48], [13.81, 11.94, 12.57], [4.62, 12.72, 12.92], [2.28, 10.57, 0.54], [3.2, 13.88, 1.9], [6.12, 12.03, 0.39], [0.15, 10.06, 13.96], [2.99, 1.7, 7.62], [4.92, 13.2, 5.8], [5.07, 12.51, 2.41], [10.15, 8.67, 9.89], [7.97, 13.45, 0.38], [6.2, 13.89, 3.91], [6.25, 1.72, 2.8], [10.85, 10.92, 10.33], [5.93, 9.68, 0.36], [5.51, 13.47, 9.73], [11.64, 0.64, 14.01], [2.55, 7.27, 7.49], [4.64, 0.39, 11.58], [2.66, 12.8, 14.15], [13.6, 13.32, 3.5]], "Te": [[10.26, 1.18, 11.97], [7.76, 4.86, 7.83], [10.17, 4.72, 10.19], [8.48, 10.65, 7.33], [6.05, 2.29, 12.44], [0.59, 7.79, 12.96], [1.45, 9.58, 7.46], [10.85, 14.17, 8.02], [8.46, 12.84, 4.54], [9.62, 4.76, 0.26], [13.13, 12.23, 5.8], [3.77, 8.93, 13.55], [11.64, 8.8, 6.1], [4.35, 11.24, 10.76], [14.07, 1.28, 0.17], [13.34, 11.4, 10.15], [2.61, 3.63, 2.93], [1.48, 6.97, 3.68], [9.39, 6.0, 4.45], [3.04, 7.41, 9.99], [7.42, 1.18, 8.02], [5.26, 10.66, 5.96], [13.06, 4.22, 2.04], [5.97, 8.68, 2.68], [13.89, 1.49, 4.72], [4.73, 7.09, 6.21], [11.51, 3.57, 7.06], [6.39, 3.4, 4.64], [6.92, 6.74, 11.96], [9.33, 9.06, 1.72], [2.34, 12.94, 5.72], [13.57, 6.8, 9.17], [1.6, 14.18, 8.93], [5.81, 4.97, 0.88], [13.61, 2.75, 10.59], [2.4, 4.38, 13.02], [10.53, 1.27, 2.06]]}}, "density": {"method": "The volume that VASP's r²SCAN+rVV10 gave after the learned potential's quench.", "known_error": "It was about 4% under the measured density in 32 chalcogenide glasses and films.", "g_per_cm3": 4.23}, "thermal_conductivity": {"method": "Calculated by the harmonic theory of Allen and Feldman, in r²SCAN+rVV10 without spin, by our plane-wave PAW DFT code. That relaxed the cell's atoms again at its volume, to 0.003 eV/Å, and found its force constants by perturbation theory, at 300 eV and Γ. They were interpolated to 4×4×4 wavevectors, with the long-ranged forces of the Born charges. A mode's diffusivity sums its couplings to the others by the heat flux, and we gave that sum's delta function a Gaussian's standard deviation of 0.53 meV, which is four spacings of the lower half of the modes. The modes have Bose–Einstein statistics, and the structure is frozen at every temperature. Anharmonicity, the long free paths of sound waves, any electrons' heat and a film's interfaces are left out.", "known_error": "It usually reads low, and it failed its check on changes. For about 35 chalcogenide glasses and films at room temperature, it gave a median of about 0.75 of the measured value, and 0.6 to 1.15 for eight in ten. Most bulk selenides read about 0.7, as did Ge₂Sb₂Te₅, the best-measured film, while one laboratory's films and two Te-rich glasses mostly read high. It followed the changes among bulk Ge–Ga–Se glasses, but among like tellurides it did worse than assuming none. Other temperatures are unchecked, and many such glasses soften or crystallise below 600 K.", "at_300_k_w_per_m_k": 0.17, "along_x_y_and_z_at_300_k_w_per_m_k": [0.183, 0.141, 0.185], "by_temperature_w_per_m_k": {"100 K": 0.143, "150 K": 0.157, "200 K": 0.164, "250 K": 0.168, "300 K": 0.17, "400 K": 0.172, "500 K": 0.173, "600 K": 0.174}}, "dielectric_response": {"method": "Perturbation theory in r²SCAN+rVV10 by our DFT code, on one shifted k-point, with the ions' part from the harmonic modes at Γ. One soft mode can dominate that part in a cell.", "known_error": "These weren't checked against measurements, and defect levels in a quenched cell's gap can inflate them. In 99 chalcogenide cells the electronic constant was a median 6% above that of a method in VASP, and the static one 9%. In this cell, the program warned that the k-points may be too few for this response.", "electronic_dielectric_constant": 13.2, "static_dielectric_constant": 18.8, "mean_born_charges_e": {"Ge": 0.79, "Si": 0.74, "Te": -1.28}}, "run_times": ["r²SCAN+rVV10 relaxation, perturbation theory with a field and Allen–Feldman sums in our DFT code (100 atoms): 826 s on 16 vCPUs (AMD EPYC)."]}